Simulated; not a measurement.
{"formula": "HfNi2Ir", "space_group": "P4/mmm", "property": "magnetic ground state among collinear orders", "method": {"name": "r²SCAN", "program": "dft", "known_error": "On metals of V to Ni other than oxides and halides in our tests, it told rightly whether a magnet has a net moment or is an antiferromagnet in 82 of 96, made strong magnets' net moments 14% too large on average, and gave moments to 13 of 22 that have no magnetic order. Its competing phases and elements may have used any of our builds. Put on one zero, their energies agreed within 0.13 meV per atom in nine of ten, but about one magnetic run in fifty ended in another state."}, "notes": ["The moments are spins alone, and a site's is that within a sphere whose radius is about 0.4 of its atom's shortest bond.", "The values with spin–orbit coupling rest on a further run, with no atom moved and the spins started along c. All the others leave it out.", "Moments that are too large can reverse the polarisation's sign, as they do in iron.", "In our tests r²SCAN made most magnetic metals' net moments too large, a few by over half. A weak moment can be several times too large, and even a large one may not be real."], "caution": "Some of these results are doubtful; see the notes after them.", "structure": {"cell": {"a": 3.786, "c": 3.805}, "sites": [["Hf", "1a", 0, 0, 0], ["Ni", "2e", 0, 0.5, 0.5], ["Ir", "1c", 0.5, 0.5, 0]], "relaxed_in": "r²SCAN", "starting_structure": "a calculated one from the Alexandria database"}, "values": {"magnetic_order": "ferromagnetic", "kind_of_order_is_decided_in_this_method": true, "net_moment_μB_per_formula_unit": 0.51, "magnetisation_T": 0.11, "site_moments_μB": {"Hf": -0.04, "Ni": 0.28, "Ir": 0.09}, "spin_polarisation_at_fermi_level_percent": -58, "with_spin_orbit": {"sizes_of_spin_moments_μB": {"Ni": 0.27}, "net_spin_moment_μB_per_formula_unit": 0.49}, "without_it_on_the_same_k_points": {"sizes_of_spin_moments_μB": {"Ni": 0.28}, "net_spin_moment_μB_per_formula_unit": 0.5}, "list_of_orders": [{"order": "parallel spins", "energy_meV_per_magnetic_atom": 0}, {"order": "no moments", "energy_meV_per_magnetic_atom": 5.8}]}, "ground_state": {"method": "r²SCAN", "program": "dft", "energy_above_hull_meV_per_atom": 0}, "notes_on_the_results": {"notes": ["By their coarse meshes of k-points, the list's energies can be several meV off.", "The polarisation is averaged over about 0.1 eV, and is negative since it favours the minority spin.", "DFT often gives a metal weak moments that the real one lacks, so this one's may not be real.", "This is the lowest state found from seven collinear starts. The list's distances and energies, per Ni, are from rougher runs with fewer k-points, on the structure relaxed from parallel spins. With the two compared states relaxed and with the full k-points, the best other state lies 6.2 meV per Ni higher."]}}